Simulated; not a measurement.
{"formula": "KSb", "space_group": "P2_1/c", "property": "point defect", "of": {"defect": "Sn on Sb's site", "site": ["Sb", "4e", 0.3175, 0.1677, 0.6217]}, "method": {"name": "DD-RSH-CAM supercell at one k-point, with the atoms held where r²SCAN+rVV10 left them after a search in PBEsol, and corrected for its size", "program": "VASP 6.6.1, with our DFT code for the band gap and the permittivities, our DFT code for the search for higher spins, and pydefect 0.10.1 for the correction", "known_error": "Four deep acceptors' levels were 0.4 to 1.2 eV deeper than measured."}, "notes": ["Only the nearest neighbours are listed, so longer bonds may be left out.", "The remaining notes are on the crystal's structure and ground state.", "Without spin–orbit coupling, a narrow gap in r²SCAN+rVV10 of a compound of Sb, Te, Hg or Tl can be too wide as well as too narrow."], "caution": "Some of these results are doubtful; see the notes after them.", "values": {"host_band_gap_eV": 1.48, "stable_charges": [1, 0, -1], "transition_levels": [{"charges": "+1/0", "above_valence_band_eV": 0.15, "below_conduction_band_eV": 1.33}, {"charges": "0/-1", "above_valence_band_eV": 1.03, "below_conduction_band_eV": 0.45}]}, "structure": {"cell": {"a": 7.149, "b": 6.932, "c": 13.352, "beta": 115.02}, "sites": [["K", "4e", 0.2205, 0.0992, 0.3313], ["K", "4e", 0.2403, 0.6675, 0.5325], ["Sb", "4e", 0.3175, 0.1677, 0.6217], ["Sb", "4e", 0.3207, 0.5995, 0.2869]], "relaxed_in": "r²SCAN+rVV10", "starting_structure": "a measured one from the Crystallography Open Database"}, "ground_state": {"method": "r²SCAN+rVV10", "program": "our DFT code", "energy_above_hull_meV_per_atom": 0, "magnetic_order": "none"}, "notes_on_the_results": {"notes": ["Charges from +1 to −1 were calculated, in a supercell of 48 atoms whose images lie 10.0 Å apart. There, at one mean-value k-point, away from Γ, VASP relaxed nine defect structures with PBEsol, and then, with r²SCAN+rVV10, the best at each charge that the defect held. A relaxation stops, often at its first step in the second functional, once it is predicted to gain under 4 meV more in the first or 8 meV in the second, and that gain is counted. One that runs out of steps may have up to 50 meV left. The size correction (after Kumagai and Oba) uses a static permittivity of 8.4 to 12.5 by axis. Of two sites it is on the one that is lowest at a charge of −1, by 0.08 eV in PBEsol. Its other charges were started only there, and on another site its levels may differ.", "VASP then ran DD-RSH-CAM on three of the defect's structures and on the perfect cell, with the atoms held. Those are the states that were stable in r²SCAN or might become so, and the hybrid hasn't tested any other charge. The valence-band top is the perfect cell's highest level, moved by r²SCAN's step from its k-point to the true top, and the gap of 1.5 eV is DD-RSH-CAM's by our DFT code. These values leave out spin–orbit coupling, which narrows the ground state's gap by 0.03 eV. DD-RSH-CAM's share of exact exchange falls from 100% at short range to 14% at long range, which is the inverse of the crystal's electronic permittivity, and is half way between at 0.4 Å.", "As the Fermi level rises through the gap, the defect's charge goes from +1 to 0, then −1. (+1/0) lies 0.15 eV above the valence-band top and 1.33 eV below the conduction-band bottom. (0/−1) lies 1.03 eV above the valence-band top and 0.45 eV below the conduction-band bottom.", "Counting from the valence-band top, the study from r²SCAN+rVV10's energies, in HSE06's gap of 1.2 eV, has (+1/0) at 0.01 eV; (0/−1) at 0.74 eV. That puts (+1/0) 1.22 eV and (0/−1) 0.49 eV below HSE06's conduction-band bottom.", "At a charge of −1, it has 2 Sb at 2.88 to 2.91 Å, where Sb had 2 Sb at 2.86 Å. At a charge of 0, with one unpaired electron and 55% of the atoms' spin on one Sn, it has 2 Sb at 2.88 Å, where Sb had 2 Sb at 2.86 Å. At a charge of +1, it has 2 Sb at 2.84 Å, where Sb had 2 Sb at 2.86 Å.", "Where a closed shell's last filled and first empty orbitals lay close in energy and were at least partly localised, our DFT code relaxed it in r²SCAN+rVV10 both without spin and as a triplet. For the charge of +1, where they lay 0.18 eV apart, the triplet puts a hole into the valence band, and so isn't counted as a state of the defect; its total energy is 0.04 eV higher than the closed shell's. With the true, wider gap the defect might hold such a triplet, so the spin at +1 is unsure in r²SCAN+rVV10. Our DFT code then ran DD-RSH-CAM on both spins, each held at its own structure in r²SCAN+rVV10. In DD-RSH-CAM the triplet at +1 puts a carrier into a band. At the closed shell's structure instead, the triplet puts a carrier into a band. No state with opposed spins and no net moment was sought.", "The remaining notes are on the crystal's structure and ground state.", "Learned potentials relaxed some other structures of this formula and put them higher, and DFT didn't calculate them, so one may still be lower."]}, "run_times": {"this_property": ["Our DFT code, r²SCAN DFPT permittivity and Born charges with their ground state (16 atoms, 48 k-points, further k-points of its own for the field's response): 3.3 min on 16 vCPUs (Intel Xeon).", "Our DFT code, RPA@r²SCAN dielectric matrix at one q-point with its ground state (16 atoms, 2 k-points, 2,501 empty bands, 100 eV screening cutoff): 2.1 min on 16 vCPUs (AMD EPYC).", "Our DFT code, DD-RSH-CAM single point (16 atoms, 24 k-points): 1.7 min on 32 vCPUs (AMD EPYC).", "Our DFT code, DD-RSH-CAM's screened stand-in single point with band energies (16 atoms, 24 k-points, bands at 4 k-points): 3.4 min on 32 vCPUs (Intel Xeon).", "Our DFT code, r²SCAN single point (16 atoms, 18 k-points): 23 s on 4 vCPUs (Intel Xeon).", "Our DFT code, r²SCAN single point (16 atoms, 72 k-points): 11 s on 16 vCPUs (AMD EPYC).", "Our DFT code, r²SCAN single point with band energies, 3 runs (16 atoms, 48 k-points): from 7 s (bands at 33 k-points) to 18 s (bands at 91 k-points) on 16 vCPUs (AMD EPYC), summing to 34 s.", "Our DFT code, HSE06 single point with band energies (16 atoms, 24 k-points, bands at 4 k-points): 3.6 min on 32 vCPUs (AMD EPYC).", "Our DFT code, r²SCAN single point with band energies (16 atoms, 36 k-points, bands at 4 k-points): 18 s on 4 vCPUs (AMD EPYC).", "Our DFT code, r²SCAN DFPT Γ-point phonons, permittivity and Born charges with their ground state (16 atoms, 48 k-points, further k-points of its own for the field's response): 3.0 min on 16 vCPUs (AMD EPYC).", "pydefect, finite-size charge corrections, 14 runs: 2 to 4 s each on 4 vCPUs (AMD EPYC), summing to 38 s.", "Our DFT code, r²SCAN+rVV10 relaxation of a supercell's atoms, to compare its spins, 2 runs (48 atoms, 1 k-point): 1.9 min (3 steps) and 5.1 min (spin-polarised, 4 steps) on 4 vCPUs (Intel Xeon).", "Our DFT code, DD-RSH-CAM single point of a supercell, to compare its spins, 3 runs (48 atoms, 1 k-point): from 89 s to 4.8 min (spin-polarised) on 4 vCPUs (Intel Xeon), summing to 10 min.", "Its runs, timed or not, include those on the perfect crystal, and the semilocal search for the defect's structures."]}}